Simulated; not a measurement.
{"formula": "Zn2Te3O7(TeO3)", "space_group": "Pnma", "property": "refractive index and optical absorption", "method": {"name": "r²SCAN by independent particles, moved to HSE06's gap, without excitons, local fields, phonons or spin–orbit coupling", "program": "dft", "known_error": "In our tests on 54 crystals with direct gaps over 1.2 eV, it missed the refractive index measured below the gap by 3% on average, while Abbe numbers were about a quarter too high, and absorption near the edge was often only half the measured."}, "notes": ["If p, d or f levels of Te form a band edge, spin–orbit coupling mixes them, which can brighten a weak or forbidden transition, though not one that parity forbids, and can shrink the spread between polarisations.", "The onsets share the error of HSE06's gap. In our tests on 150 semiconductors to which it gave 1 to 4 eV, HSE06 missed the measured gap by 0.3 eV on average, and was up to about 1 eV too narrow in ionic ones.", "Coordinates of k are in the reciprocal axes of the conventional cell.", "The remaining notes are on the crystal's structure and ground state.", "The gap in r²SCAN is typically 20 to 30% too narrow, by our tests."], "caution": "Some of these results are doubtful; see the notes after them.", "structure": {"cell": {"a": 9.077, "b": 12.122, "c": 8.551}, "sites": [["Zn", "8d", 0.0128, 0.1229, 0.0221], ["Te", "4c", 0.1083, 0.25, 0.703], ["Te", "4c", 0.3299, 0.25, 0.1773], ["Te", "8d", 0.1477, 0.5143, 0.3372], ["O", "4c", 0.1217, 0.25, 0.1633], ["O", "4c", 0.4742, 0.25, 0.6281], ["O", "8d", 0.0074, 0.628, 0.3979], ["O", "8d", 0.1173, 0.5127, 0.1194], ["O", "8d", 0.1533, 0.63, 0.8166], ["O", "8d", 0.1944, 0.1141, 0.8536]], "relaxed_in": "r²SCAN", "starting_structure": "a calculated one from the Materials Project"}, "values": {"refractive_index_at_long_wavelengths": 2.09, "electronic_permittivity": 4.38, "refractive_index_at_589_nm": 2.16, "refractive_index_at_589_nm_by_polarisation": {"along a": 2.19, "along b": 2.22, "along c": 2.08}, "birefringence_at_long_wavelengths": 0.12, "birefringence_at_589_nm": 0.142, "abbe_number": 21, "onset_of_direct_absorption_at_1_per_μm_eV": 3.99, "onset_above_band_gap_eV": 0.03, "onset_of_direct_absorption_at_10_per_μm_eV": 4.2, "direct_absorption_at_589_nm_per_μm": 0, "efficiency_of_an_ideal_solar_cell_0.5_μm_thick_by_direct_absorption_percent": 0.0}, "ground_state": {"method": "r²SCAN", "program": "dft", "energy_above_hull_meV_per_atom": 17, "magnetic_order": "none"}, "notes_on_the_results": {"notes": ["Every transition is moved up by 0.75 eV, which makes the least direct gap 3.96 eV, as in HSE06. That is also its band gap.", "The transition across r²SCAN's least direct gap, at a point near k = (0, 0, 0.17), is weak: its Kane energy 2|p|²/m is 0.28 eV, as a mean over polarisations (0.64 along a, 0.00 along b and 0.18 along c). That is summed over the 2 transitions within about 0.03 eV of the lowest. The first transition at that point whose mean Kane energy is 1 eV or more lies 0.10 eV higher.", "Some polarisation reaches 1 per μm at 3.97 eV, and at 4.19 eV all of them do, a spread of 0.22 eV. By axis, it is first reached at 3.97 eV along a, 4.09 eV along b and 4.19 eV along c.", "Up to 11 eV, the mean ε₂, smoothed by 0.1 eV, has peaks of 2.5 at 4.7 eV and 5.8 at 6.4 eV.", "Spin–orbit coupling, which is left out, narrows the least direct gap by 0.06 eV, and may move the onsets by as much."]}, "run_times": {"this_property": ["HSE06 single point with band energies (64 atoms, 8 k-points, bands at 6 k-points): 90 s on 32 vCPUs (Intel Xeon).", "r²SCAN single point with independent-particle optics (64 atoms, 24 k-points, 493 bands, k·p interpolation between the k-points): 3.1 min on 16 vCPUs (Intel Xeon).", "r²SCAN single point with independent-particle optics (64 atoms, 24 k-points, 1 k-point for the optics, 101 empty bands): 90 s on 16 vCPUs (Intel Xeon).", "Together these used 2.0 vCPU-hours."]}}